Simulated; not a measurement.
{"formula": "MgHfZn2", "space_group": "P4/mmm", "property": "relaxed structure and formation energy", "method": {"name": "r²SCAN", "program": "dft", "known_error": "On alloys and other crystals with few anions or none in our tests, it missed measured formation enthalpies by 0.05 eV per atom and volumes by 1.5% on average. Its competing phases and elements may have used any of our builds. Put on one zero, their energies agreed within 0.13 meV per atom in nine of ten, but about one magnetic run in fifty ended in another state."}, "notes": ["A learned potential took the relaxation's first steps, and DFT finished it. No distortion of lower symmetry was looked for, except any that an order of spins or orbitals brings, so the crystal may be unstable against one.", "The values with spin–orbit coupling rest on a further run, with no atom moved. All the others leave it out.", "The hull is built from a list of measured and predicted phases of these elements, in the same method. Most of those were relaxed by a learned potential and then loosely by DFT, which in a few left the potential's cell as it was.", "In our tests the cohesive energies of 22 transition metals missed by 0.4 eV per atom on average, and a compound carries its elements' errors in proportion.", "The states at the Fermi level are averaged over about 0.1 eV.", "The formation energy is relative to hcp Mg, hcp Hf and hcp Zn.", "Our list of phases has no other structure of this formula, so none was compared."], "structure": {"cell": {"a": 3.098, "c": 7.241}, "sites": [["Mg", "1a", 0, 0, 0], ["Hf", "1b", 0, 0, 0.5], ["Zn", "2h", 0.5, 0.5, 0.2438]], "relaxed_in": "r²SCAN", "before_relaxation": {"source": "a calculated one from the Alexandria database", "space_group": "P4/mmm", "cell": {"a": 3.091, "c": 7.494}, "sites": [["Mg", "1a", 0, 0, 0], ["Hf", "1b", 0, 0, 0.5], ["Zn", "2h", 0.5, 0.5, 0.2459]]}}, "values": {"formation_energy_eV_per_atom": -0.165, "energy_above_hull_meV_per_atom": 50, "cohesive_energy_eV_per_atom": 2.92, "band_gap_eV": 0.0, "states_at_fermi_level_per_eV_per_atom": 0.45, "unenhanced_sommerfeld_coefficient_mJ_per_K2_per_mol_of_atoms": 1.05, "density_g_per_cm3": 7.97, "volume_Å3_per_atom": 17.37, "magnetic_order": "none", "formation_energy_with_spin_orbit_eV_per_atom": -0.164, "band_gap_with_spin_orbit_eV": 0.0, "states_at_fermi_level_with_spin_orbit_per_eV_per_atom": 0.45, "dimensions_of_bonding": 3, "is_polar": false, "nearest_neighbours_Å": {"Mg–Zn": 2.81, "Hf–Zn": 2.87}, "neighbours": {"Mg": "8 Zn at 2.81 Å and 4 Mg at 3.10 Å [cuboctahedron]", "Hf": "8 Zn at 2.87 Å and 4 Hf at 3.10 Å [cuboctahedron]", "Zn": "4 Mg at 2.81 Å, 4 Hf at 2.87 Å and 4 Zn at 3.10 Å"}, "shortest_distances_of_other_pairs_Å": {"Mg–Hf": 3.62}, "lowest_mixture_of_other_formulas": [{"formula": "HfZn2", "space_group": "Fd-3m", "share_of_atoms": 0.75, "formation_energy_eV_per_atom": -0.288, "structure_is_from": "the Materials Project"}, {"formula": "Mg", "share_of_atoms": 0.25}], "energy_above_that_mixture_meV_per_atom": 50}, "notes_on_the_results": {"notes": ["No lower state came from starting with parallel or opposed spins."]}, "run_times": {"relaxation_and_ground_state": ["The learned potential PET-MAD, first guess at the structure, which DFT may not use (4 atoms): 11 s on 4 vCPUs (AMD EPYC).", "r²SCAN single point, 11 runs: from 4 s (4 atoms, 486 k-points, light settings) to 10 s (8 atoms, 256 k-points, spin-polarised, light settings) on 4 vCPUs (AMD EPYC), summing to 74 s.", "r²SCAN relaxation (4 atoms, 576 k-points, 7 steps): 10 s on 4 vCPUs (AMD EPYC).", "r²SCAN relaxation (4 atoms, 2,904 k-points, 6 steps): 11 s on 16 vCPUs (AMD EPYC).", "r²SCAN single point with band energies (4 atoms, 648 k-points, bands at 286 k-points): 11 s on 4 vCPUs (AMD EPYC).", "r²SCAN single point with density of states (4 atoms, 2,000 k-points): 13 s on 4 vCPUs (AMD EPYC).", "r²SCAN+SOC single point with density of states (4 atoms, 2,000 k-points): 16 s on 16 vCPUs (AMD EPYC).", "Together these used 15 vCPU-minutes."]}}